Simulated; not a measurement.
{"formula": "LiTlPbCl4", "space_group": "P2_1/m", "property": "effective masses", "method": {"name": "r²SCAN+rVV10 without spin–orbit coupling or phonons, as the bare bands' conductivity masses, averaged over each edge's carriers at 300 K", "program": "The DFT code and BoltzTraP2 26.3.1", "known_error": "Without spin–orbit coupling, masses in compounds of Tl, Pb, Bi, Po or At can be far off, and in our tests on two lead chalcogenides were about four times the measured ones or more."}, "notes": ["A carrier's mass is the harmonic mean over directions.", "The distance to the next band is the least at one k-point, among the states within 0.1 eV of the edge.", "Spin–orbit coupling on its heavy atoms can change the masses markedly.", "Coordinates of k are in the reciprocal axes of the conventional cell.", "The remaining notes are on the crystal's structure and ground state.", "Without spin–orbit coupling, the gap in r²SCAN+rVV10 of a halide of Tl or Pb is typically about 10% too narrow.", "With spin–orbit coupling a gap in r²SCAN+rVV10 is usually too narrow, so it needn't be nearer the real one than the gap without."], "caution": "Some of these results are doubtful; see the notes after them.", "values": {"electron_mass_mₑ": 0.64, "electron_masses_by_direction_mₑ": {"at 4° from the normal to the bc plane": 0.97, "across that direction": 0.55}, "electron_density_of_states_mass_mₑ": 1.0, "effective_density_of_conduction_states_at_300_K_per_cm3": 2.6e+19, "conduction_bottom_at": "near k = (0.5, 0.28, 0)", "distance_to_the_next_conduction_band_eV": 0.3, "hole_mass_mₑ": 2.0, "hole_masses_by_direction_mₑ": {"at 9° from c": 1.3, "at 9° from the normal to the bc plane": 2.6, "along b": 3.1}, "hole_density_of_states_mass_mₑ": 5.5, "effective_density_of_valence_states_at_300_K_per_cm3": 3.3e+20, "valence_top_at": "near k = (0.16, 0.2, 0.27)", "distance_to_the_next_valence_band_eV": 0.0}, "structure": {"cell": {"a": 6.681, "b": 6.752, "c": 8.618, "beta": 109.24}, "sites": [["Li", "2e", 0.2182, 0.25, 0.3044], ["Tl", "2e", 0.735, 0.25, 0.9349], ["Pb", "2e", 0.7715, 0.25, 0.4433], ["Cl", "2e", 0.4209, 0.25, 0.1364], ["Cl", "2e", 0.4249, 0.25, 0.5781], ["Cl", "4f", 0.0189, 0.0055, 0.7295]], "relaxed_in": "r²SCAN+rVV10", "starting_structure": "a calculated one from the Alexandria database"}, "ground_state": {"method": "r²SCAN+rVV10", "program": "dft", "energy_above_hull_meV_per_atom": 51, "magnetic_order": "none"}, "notes_on_the_results": {"notes": ["HSE06 puts the valence top at Γ, so the holes' masses may differ from these."]}, "run_times": {"this_property": ["r²SCAN+rVV10 single point with band energies, 6 runs (14 atoms, 24 k-points): from 6 s (bands at 56 k-points) to 26 s (bands at 261 k-points) on 16 vCPUs, summing to 1.7 min.", "r²SCAN+rVV10 single point with band energies (14 atoms, 24 k-points, bands at 2 k-points): 7 s on 4 vCPUs (AMD EPYC).", "BoltzTraP2, band interpolation and Boltzmann transport (14 atoms, 7 bands, 601 irreducible k-points): 33 s on 4 vCPUs (Intel Xeon).", "Together these used 30 vCPU-minutes."]}}